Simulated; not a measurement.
{"reaction": "PH2(OiPr) → PH + iPrOH", "what": "Reductive elimination of H–OiPr from isopropoxyphosphine, in the gas", "ligands": {"OiPr": "isopropoxo"}, "about": "Each species is calculated as one uncharged molecule in vacuum, in its lowest form found, whatever its form in a real solid, liquid or vapour. Molecules are chosen to fill series, and some have never been made.", "series": ["Reductive elimination of H–OiPr from MH2(OiPr), in the gas", "Reductive elimination of H–X from PH2X, in the gas"], "method": {"program": "The DFT code, in Gaussian basis sets, with all electrons and scalar relativity (X2C).", "structures": "Shapes, conformers and spins were searched with the learned potential OrbMol-v2. The lowest few of each spin were then relaxed in PBE0-D3(BJ), which also gave the harmonic vibrations. That used x2c-TZVPPall on C and H, and the energies' basis on other atoms.", "energies": "Single points on those structures, each with a search for lower electronic states, in x2c-TZVPPall (quadruple zeta from K on) with added diffuse functions, and with no counterpoise correction. Open shells are unrestricted, and so is a singlet where that lowers it. Each species has the spin that is lowest in ωB97M-V, which is the main method. ωB97M(2) is a double hybrid.", "CCSD(T)": "On restricted Hartree–Fock orbitals, in x2c-TZVPPall, plus MP2's change on going to x2c-QZVPPall with added diffuse functions. Hf to Hg instead have cc-pwCVTZ-PP and cc-pwCVQZ-PP, with core potentials. The valence is correlated, with any shells just under it, and the rest is frozen. It isn't extrapolated to a complete basis.", "thermal_terms": "An ideal gas at 1 bar, of rigid rotors with PBE0-D3(BJ)'s unscaled harmonic vibrations. The entropy of modes under about 100 cm⁻¹ is damped by Grimme's formula. Only one conformer counts, so entropies and free energies of floppy molecules are rough. All the methods share these terms, and the spin–orbit shift.", "charges_and_bond_orders": "Intrinsic charges and spin populations come from the DFT code's own form of intrinsic atomic orbitals, and bond orders are Wiberg–Mayer indices in similar orbitals.", "spin_orbit_coupling": "Only degenerate radicals' first-order lowering is counted, from their PBE0 orbitals, or for a free atom from the DFT code's built-in PBE atom."}, "check_against_measurements": "This reaction counts as unchecked, as the check had too few cases like it. On 16 measured enthalpies of reductive elimination (of H2, CH4, SiH4 or a halogen, mostly from groups 13 and 14), ωB97M-V is off by a mean of 11 kJ/mol (3.7%), and passes the marks that were set beforehand.", "check_of_the_search": "Of 139 random reactions that were searched again, with 2.5 times the effort and other random starts, 0 of 263 species and 2 of 32 saddles came out over 4 kJ/mol lower. The largest fall in a barrier was 41 kJ/mol (13%). The reaction enthalpies moved by a mean of 0.1 kJ/mol (0.04%). That leaves out 1 whose repeat hadn't ended.", "products_less_reactants": {"enthalpy_at_298_K_kJ_per_mol": {"ωB97M-V": 227.5, "PBE0-D3(BJ)": 212.6, "r²SCAN-D4": 210.2, "ωB97M(2)": 221.6, "CCSD(T)": 211.0}, "agreement": "The 5 values agree on its sign. They span 17 kJ/mol, or 8% of ωB97M-V's.", "its_parts_kJ_per_mol": {"ωB97M-V electronic energy": 230.4, "spin–orbit shift": 0.0, "PBE0-D3(BJ) zero-point energy": -7.3, "heating to 298 K": 4.5}, "PBE0-D3(BJ)_entropy_at_298_K_J_per_mol_K": 154, "ωB97M-V_Gibbs_energy_at_1_bar_kJ_per_mol": {"298 K": 181, "500 K": 149, "700 K": 117}, "D3(BJ)_dispersion's_part_of_PBE0's_value_kJ_per_mol": 8.3}, "barrier": {"path": "One step, in the reactant's spin, in which a hydrogen moves from the centre to the ligand, which leaves. No other mechanism was searched, and one may be faster. No saddle in the product's spin was searched, nor the crossing to it, so the real rate may be higher or lower by powers of ten.", "search": "It's the lowest found in 24 tries with the learned potential OrbMol-v2, refined in PBE0-D3(BJ). Only the potential's own saddle, which lies close by, was followed downhill to both sides.", "check_against_measurements": "This reaction counts as unchecked, as the check had too few cases like it. A check on 9 measured activation energies (of β-hydride elimination from alkyls of B, Al and Ga, and of the decay of SiH4, Si2H6 and GeH4) missed its marks, as only 5 gave a saddle in PBE0. With ωB97M-V added for such saddles, 9 of the same cases give one, and ωB97M-V is off by a mean of 10 kJ/mol (6.3%), and most on Si2H6, whose saddle lies under its products. Its changes between like molecules are 83% off, and too few are clear for a verdict.", "notes": ["The saddle is a singlet, and leads to products of that spin or to their complex. Reaching the triplet product needs a change of spin, and a saddle in that spin may lie lower."], "from_the_separate_reactants_to_the_saddle_without_tunnelling": {"enthalpy_at_298_K_kJ_per_mol": {"ωB97M-V": 260.7, "PBE0-D3(BJ)": 254.7, "r²SCAN-D4": 249.4, "ωB97M(2)": 262.0, "CCSD(T)": 261.2}, "agreement": "The 5 values agree on its sign. They span 13 kJ/mol, or 5% of ωB97M-V's.", "its_parts_kJ_per_mol": {"ωB97M-V electronic energy": 270.0, "spin–orbit shift": 0.0, "PBE0-D3(BJ) zero-point energy": -9.4, "heating to 298 K": 0.1}, "PBE0-D3(BJ)_entropy_at_298_K_J_per_mol_K": 1, "ωB97M-V_Gibbs_energy_at_1_bar_kJ_per_mol": {"298 K": 260, "500 K": 260, "700 K": 260}, "D3(BJ)_dispersion's_part_of_PBE0's_value_kJ_per_mol": -0.1}, "saddle_in_PBE0-D3(BJ)": {"imaginary_wavenumber_cm⁻¹": 1459, "breaking": [{"bond": "P–H", "length_Å": 1.622, "order": 0.49}, {"bond": "P–O", "length_Å": 1.888, "order": 0.76}], "forming": [{"bond": "O–H", "length_Å": 1.179, "order": 0.41}], "moving_hydrogen's_intrinsic_charge_e": 0.29, "centre's_intrinsic_charge_e": -0.03, "atoms_Å": "P 0.000 0.000 0.000; H -0.069 1.382 -0.846; H 1.367 -0.103 -0.400; C -0.137 1.213 -3.971; C 0.281 0.314 -2.832; C 0.069 -1.154 -3.108; O -0.514 0.681 -1.684; H 0.455 0.988 -4.860; H -1.191 1.058 -4.210; H 0.012 2.263 -3.716; H 1.331 0.497 -2.574; H -0.957 -1.337 -3.430; H 0.265 -1.743 -2.209; H 0.747 -1.494 -3.892"}}, "rates": {"method": "Transition-state theory for this one path, with no tunnelling or recrossing. It's capped where the step or its reverse would outrun the collisions of hard spheres 5 Å across. No saddle in the product's spin was searched, nor the crossing to it, so the real rate may be higher or lower by powers of ten. It's the forward rate alone, in the high-pressure limit, so a small molecule at a reactor's pressure can be far slower, and a surface far faster. The rates aren't checked against measurements, and an error of 10 kJ/mol changes one 8-fold at 300 °C. The methods share their entropies, whose error can be tenfold too, and isn't in the spread.", "200 °C": {"log10_of_the_rate_per_s": {"ωB97M-V": -15.7, "PBE0-D3(BJ)": -15.0, "r²SCAN-D4": -14.5, "ωB97M(2)": -15.9, "CCSD(T)": -15.8}, "spread_across_methods_in_powers_of_ten": 1.4, "in_ωB97M-V": {"set_by": "the saddle", "ΔH_kJ_per_mol": 261, "log10_of_the_prefactor_of_exp(−ΔH/RT)_per_s": 13.1}}, "300 °C": {"log10_of_the_rate_per_s": {"ωB97M-V": -10.6, "PBE0-D3(BJ)": -10.0, "r²SCAN-D4": -9.6, "ωB97M(2)": -10.7, "CCSD(T)": -10.6}, "spread_across_methods_in_powers_of_ten": 1.2, "in_ωB97M-V": {"set_by": "the saddle", "ΔH_kJ_per_mol": 260, "log10_of_the_prefactor_of_exp(−ΔH/RT)_per_s": 13.1}}, "400 °C": {"log10_of_the_rate_per_s": {"ωB97M-V": -7.0, "PBE0-D3(BJ)": -6.5, "r²SCAN-D4": -6.1, "ωB97M(2)": -7.1, "CCSD(T)": -7.0}, "spread_across_methods_in_powers_of_ten": 1.0, "in_ωB97M-V": {"set_by": "the saddle", "ΔH_kJ_per_mol": 260, "log10_of_the_prefactor_of_exp(−ΔH/RT)_per_s": 13.2}}}, "species": [{"species": "PH2(OiPr)", "name": "isopropoxyphosphine", "formula": "C3H9OP", "spin": "singlet", "starts_relaxed": {"by the learned potential": 32, "by DFT, until clearly higher": 1}, "in_PBE0-D3(BJ)": {"bonds_to_the_centre": [{"ligand": "H", "count": 2, "distances_Å": {"P–H": 1.432}, "bond_order": 0.94, "relaxed_force_constant_N_per_m": 305, "ligand's_intrinsic_charge_e": -0.06}, {"ligand": "OiPr", "count": 1, "distances_Å": {"P–O": 1.631}, "bond_order": 0.87, "relaxed_force_constant_N_per_m": 443, "ligand's_intrinsic_charge_e": -0.38}], "angles_degrees": {"H–P–H": [91], "H–P–O": [100, 102]}, "centre's_charge_e": {"intrinsic": 0.49, "Bader": 1.82}, "dipole_moment_D": 2.03, "highest_filled_level_eV": -7.35, "orbital_gap_eV": 7.05, "zero_point_energy_kJ_per_mol": 305.4, "entropy_at_298_K_J_per_mol_K": 346, "strongest_harmonic_infrared_bands_[cm⁻¹,km/mol]": [[973, 125], [1017, 110], [1146, 91], [2309, 92], [2317, 104]], "atoms_Å": "P 0.000 0.000 0.000; H 1.272 0.650 -0.100; H 0.629 -1.286 0.020; C -0.123 0.609 -3.830; C 0.362 -0.201 -2.651; C 0.356 -1.689 -2.927; O -0.502 0.102 -1.548; H 0.512 0.434 -4.700; H -1.145 0.324 -4.086; H -0.111 1.674 -3.598; H 1.377 0.118 -2.379; H -0.649 -2.015 -3.202; H 0.678 -2.256 -2.053; H 1.034 -1.925 -3.749"}}, {"species": "PH", "name": "phosphorus monohydride", "formula": "HP", "spin": "triplet", "⟨S²⟩_in_ωB97M-V": 2.004, "spins_tried": ["singlet", "triplet"], "starts_relaxed": {"by the learned potential": 18, "by DFT, until clearly higher": 2}, "in_PBE0-D3(BJ)": {"bonds_to_the_centre": [{"ligand": "H", "count": 1, "distances_Å": {"P–H": 1.427}, "bond_order": 1.0, "relaxed_force_constant_N_per_m": 323, "ligand's_intrinsic_charge_e": 0.02}], "centre's_charge_e": {"intrinsic": -0.02, "Bader": 0.52}, "centre's_intrinsic_spin_population": 2.04, "dipole_moment_D": 0.44, "highest_filled_level_eV": -7.4, "orbital_gap_eV": 4.52, "zero_point_energy_kJ_per_mol": 14.2, "entropy_at_298_K_J_per_mol_K": 196, "strongest_harmonic_infrared_bands_[cm⁻¹,km/mol]": [[2372, 63]], "atoms_Å": "P 0.000 0.000 0.000; H -0.622 0.498 1.184"}}, {"species": "iPrOH", "name": "isopropanol", "formula": "C3H8O", "smiles": "CC(C)O", "spin": "singlet"}], "run_times": ["search over shapes, conformers and spins, with the learned potential OrbMol-v2, 3 runs (2 to 14 atoms): 25 to 51 s each on 4 vCPUs (AMD EPYC).", "PBE0-D3(BJ) relaxations and vibrations, in the DFT code, 3 runs (2 to 14 atoms): 7 to 85 s each on 4 vCPUs (AMD EPYC).", "single points in four functionals, with PBE0's charges and bond orders, in the DFT code, 4 runs (2 to 14 atoms): 8 to 142 s each on 4 vCPUs (AMD EPYC, Intel Xeon).", "CCSD(T) in a triple-zeta basis, and MP2 in a quadruple-zeta one, in the DFT code, 2 runs (14 atoms): 51 s each on 16 vCPUs (AMD EPYC).", "CCSD(T) in a triple-zeta basis, and MP2 in a quadruple-zeta one, in the DFT code (2 atoms): 4 s on 4 vCPUs (AMD EPYC).", "CCSD(T) in a triple-zeta basis, and MP2 in a quadruple-zeta one, in the DFT code (12 atoms): 17 s on 8 vCPUs (AMD EPYC).", "search for the saddle point, with the learned potential OrbMol-v2 (14 atoms): 144 s on 4 vCPUs (AMD EPYC).", "PBE0-D3(BJ) saddle search and vibrations, in the DFT code (14 atoms): 68 s on 4 vCPUs (AMD EPYC)."]}